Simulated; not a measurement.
{"formula": "TiMo2C2", "space_group": "C2/c", "property": "plasma frequency and Fermi velocity", "method": {"name": "r²SCAN", "program": "The DFT code and BoltzTraP2 26.3.1", "known_error": "In our tests on 28 metals, its plasma frequencies missed the measured ones by 13% in the median and were mostly too high, most of all in the magnets Fe and FeSn, at 1.7 and 2.6 times the measured."}, "notes": ["BoltzTraP2 interpolated the bands from 1412 irreducible k-points. The sums over the Fermi surface are at 300 K, without spin–orbit coupling. The plasma frequency is Drude's, unscreened. All electrons are taken to have one mean free path λ, which isn't calculated. Correlations that make electrons heavier are left out."], "structure": {"cell": {"a": 5.291, "b": 8.955, "c": 5.257, "beta": 110.03}, "sites": [["Ti", "4e", 0, 0.0796, 0.25], ["Mo", "4e", 0, 0.4257, 0.25], ["Mo", "4e", 0, 0.7495, 0.25], ["C", "8f", 0.2453, 0.0808, 0.9975]], "relaxed_in": "r²SCAN", "starting_structure": "a calculated one from the Alexandria database"}, "values": {"plasma_frequency_eV": 3.72, "rms_fermi_velocity_1e5_m_per_s": 3.83, "resistivity_times_mean_free_path_1e-16_ohm_m2": 14.2, "lowest_plasma_frequency_eV": 3.34, "highest_plasma_frequency_eV": 4.23, "resistivity_times_mean_free_path_along_best_axis_1e-16_ohm_m2": 12.1, "resistivity_times_mean_free_path_along_worst_axis_1e-16_ohm_m2": 16.2}, "ground_state": {"method": "r²SCAN", "program": "dft", "energy_above_hull_meV_per_atom": 105, "magnetic_order": "none"}, "notes_on_the_results": {"notes": ["The plasma frequency is 4.23 eV at 8° from [101], 3.52 along b and 3.34 at 8° from [10−1], with a root mean square of 3.72. On their own k-mesh, these sums have 0.42 states per eV and atom at the Fermi level.", "The resistivity times λ is 12.1 × 10⁻¹⁶ Ω m² at 11° from [101], 15.0 along b and 16.2 at 10° from [10−1], with a harmonic mean of 14.2.", "The remaining notes are on the crystal's structure and ground state.", "The crystal lies 105 meV per atom above another structure of this formula, one from our own calculations in space group P-3m1."]}, "run_times": {"this_property": ["r²SCAN single point with band energies, 5 runs (10 atoms, 448 k-points): from 10 s (bands at 320 k-points) to 22 s (bands at 1,412 k-points) on 16 vCPUs (AMD EPYC), summing to 72 s.", "BoltzTraP2, band interpolation and Boltzmann transport, 3 runs (10 atoms, 5 bands): from 4 s (193 irreducible k-points) to 12 s (1,412 irreducible k-points) on 4 vCPUs, summing to 21 s.", "Together these used 21 vCPU-minutes."]}}